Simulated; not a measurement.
{"formula": "YOF", "space_group": "P2_1/c", "property": "point defect", "of": {"defect": "interstitial F"}, "method": {"name": "HSE06 supercell at one k-point, with the atoms held where r²SCAN left them after a search in PBEsol, and corrected for its size", "program": "VASP 6.6.1, with our DFT code for the band gap and the permittivities, and pydefect 0.10.1 for the correction", "known_error": "This sort of defect wasn't checked systematically, but donors' levels deeper than 0.1 eV were 0.3 eV from measured ones on average, and anion vacancies' 0.5 eV; it binds localised holes less deeply than our study in r²SCAN, by up to 2 eV in the widest gaps."}, "notes": ["Charges from +1 to −1 were calculated, in a supercell of 72 atoms whose images lie 10.2 Å apart. There, at one mean-value k-point, away from Γ, VASP relaxed eight defect structures with PBEsol, and then, with r²SCAN, the best at each charge that the defect held. A relaxation stops, often at its first step in the second functional, once it is predicted to gain under 4 meV more in the first or 8 meV in the second, and that gain is counted. One that runs out of steps may have up to 50 meV left. The size correction (after Kumagai and Oba) uses a static permittivity of 7.5 to 11.3 by axis.", "Each charge's spin was chosen at a k-point that splits degenerate levels, and in PBEsol unless another came close there, so a higher one may be the true one. Only its likeliest places were calculated, so a lower one may have been missed. Only the nearest neighbours are listed, so longer bonds may be left out.", "The remaining notes are on the crystal's structure and ground state.", "The gap in r²SCAN is typically 20 to 30% too narrow, by our tests."], "caution": "Some of these results are doubtful; see the notes after them.", "structure": {"cell": {"a": 5.607, "b": 5.502, "c": 5.596, "beta": 99.7}, "sites": [["Y", "4e", 0.1953, 0.0245, 0.2863], ["O", "4e", 0.036, 0.7478, 0.51], ["F", "4e", 0.4468, 0.1868, 0.6422]], "relaxed_in": "r²SCAN", "starting_structure": "a calculated one from the Alexandria database"}, "values": {"host_band_gap_eV": 6.66, "stable_charges": [0, -1], "further_charges_may_be_stable": true, "transition_levels": [{"charges": "0/-1", "above_valence_band_eV": 0.76, "below_conduction_band_eV": 5.89}]}, "ground_state": {"method": "r²SCAN", "program": "our DFT code", "energy_above_hull_meV_per_atom": 6, "magnetic_order": "none"}, "notes_on_the_results": {"notes": ["VASP then ran HSE06 on two of the defect's structures and on the perfect cell, with the atoms held. Those are the states that were stable in r²SCAN or might become so, and the hybrid hasn't tested any other charge. The valence-band top is the perfect cell's highest level, moved by r²SCAN's step from its k-point to the true top, and the gap of 6.7 eV is HSE06's by our DFT code.", "As the Fermi level rises through the gap, the defect's charge goes from 0 to −1. (0/−1) lies 0.76 eV above the valence-band top and 5.89 eV below the conduction-band bottom. No positive state was found to be stable in the gap (but no starting structure put a second hole into the first one's distortion).", "Counting from the valence-band top, the study from r²SCAN's energies, in the same gap, has (0/−1) at 1.35 eV. That study's energy at a charge of 0 isn't plain r²SCAN's, whose self-interaction tends to spread a carrier. The trapped hole's energy is taken from its orbital, as calculated in the same structure without that carrier.", "At a charge of −1, it has 3 Y at 2.40 to 2.62 Å, 4 F at 2.43 to 2.85 Å and 2 O at 2.79 to 2.86 Å, and 2 F atoms have moved 0.7 Å away from it. At a charge of 0, with one unpaired electron and 79% of the atoms' spin on two O, it has 3 Y at 2.40 to 2.52 Å, 4 F at 2.46 to 2.82 Å and 2 O at 2.85 to 2.89 Å, and 2 F atoms have moved 0.7 to 0.8 Å away from it.", "With self-interaction taken out, the study in r²SCAN traps a hole 1.35 eV from the valence-band top, at a charge of 0. Methods can differ by half an eV or more on such a carrier, even on one structure.", "HSE06 often makes so wide a gap too narrow, by a few tenths of an eV or, in the widest, by over 2 eV, so levels may lie further from one edge or both than is given, and one just inside the true gap may be missed.", "The remaining notes are on the crystal's structure and ground state.", "The crystal lies 6 meV per atom above another structure of this formula, a measured one (COD 2106385) in space group R-3m."]}, "run_times": {"this_property": ["Our DFT code, r²SCAN single point (12 atoms, 60 k-points): 8 s on 4 vCPUs (AMD EPYC).", "Our DFT code, HSE06 single point with band energies (12 atoms, 36 k-points, bands at 5 k-points): 42 s on 16 vCPUs (AMD EPYC).", "Our DFT code, r²SCAN single point with band energies (12 atoms, 126 k-points, bands at 4 k-points): 10 s on 4 vCPUs (AMD EPYC).", "Our DFT code, r²SCAN DFPT Γ-point phonons, permittivity and Born charges with their ground state (12 atoms, 60 k-points, further k-points of its own for the field's response): 19 s on 16 vCPUs (AMD EPYC).", "pydefect, finite-size charge corrections, 19 runs: 2 to 3 s each on 4 vCPUs, summing to 45 s.", "Its runs, timed or not, include those on the perfect crystal, and the semilocal search for the defect's structures."]}}